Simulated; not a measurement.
{"formula": "ZnBeTe2", "space_group": "Pmn2_1", "property": "Seebeck coefficient against doping and temperature", "of": {"carriers": "holes"}, "method": {"name": "Boltzmann equation at a constant relaxation time, on HSE06's bands with spin–orbit coupling, as our own script fitted them to its levels and r²SCAN's", "program": "The DFT code and BoltzTraP2 26.3.1", "known_error": "In our only tests with gaps over 1 eV in r²SCAN, on three oxides and TiCoSb, whose gaps reach 2.2 eV, it fell short of all 14 measured coefficients, typically by a third."}, "notes": ["BoltzTraP2 interpolated the bands from 559 k-points that symmetry leaves distinct, and misses further points near the edges by about 1 meV.", "Each mass is that of one parabolic band with as many holes and the same conductivity or Seebeck coefficient.", "The values without an axis are for grains of all orientations side by side.", "While one sign of carrier conducts, the coefficient depends on how the relaxation time changes with energy, and not on its length. The second set of values has scattering in proportion to the density of states, which in doped crystals missed measurements by more, nearly always falling short, and sometimes had the wrong sign.", "Doping only moves the Fermi level in the static crystal's bands, which is crude at 10²¹ per cm³. Phonon drag and polarons are left out, and whether the crystal can be so doped or so heated isn't calculated.", "The remaining notes are on the crystal's structure and ground state.", "The gap in r²SCAN+rVV10 is typically 20 to 30% too narrow, by our tests.", "With spin–orbit coupling a gap in r²SCAN+rVV10 is usually too narrow, so it needn't be nearer the real one than the gap without."], "structure": {"cell": {"a": 4.121, "b": 7.19, "c": 6.796}, "sites": [["Zn", "2a", 0, 0.0901, 0], ["Be", "2a", 0, 0.4222, 0.4972], ["Te", "2a", 0, 0.1013, 0.3837], ["Te", "2a", 0, 0.4316, 0.8623]], "relaxed_in": "r²SCAN+rVV10", "starting_structure": "a calculated one from the Alexandria database"}, "values": {"net_doping_per_cm3": [1e+18, 1e+19, 1e+20, 1e+21], "seebeck_coefficient_microvolt_per_K": {"300 K": [375, 191, 74, 27], "600 K": [491, 299, 144, 52], "900 K": [568, 373, 199, 74]}, "seebeck_coefficient_with_scattering_by_density_of_states_microvolt_per_K": {"300 K": [306, 128, 25, 9], "600 K": [408, 216, 70, 22], "900 K": [475, 281, 115, 34]}, "seebeck_coefficient_by_axis_microvolt_per_K": {"a": {"300 K": [372, 186, 63, 29], "600 K": [477, 284, 127, 54], "900 K": [550, 355, 183, 77]}, "b": {"300 K": [370, 187, 78, 22], "600 K": [492, 300, 150, 44], "900 K": [571, 376, 202, 65]}, "c": {"300 K": [395, 212, 96, 28], "600 K": [528, 335, 174, 54], "900 K": [604, 408, 226, 78]}}, "conductivity_over_relaxation_time_1e18_per_ohm_m_s": {"300 K": [0.071, 0.67, 5.0, 40], "600 K": [0.057, 0.56, 4.8, 39], "900 K": [0.05, 0.5, 4.6, 38]}, "conductivity_over_relaxation_time_by_axis_1e18_per_ohm_m_s": {"a": {"300 K": [0.12, 1.2, 7.9, 49], "600 K": [0.094, 0.91, 7.2, 49], "900 K": [0.077, 0.75, 6.6, 48]}, "b": {"300 K": [0.056, 0.52, 3.8, 32], "600 K": [0.044, 0.43, 3.8, 31], "900 K": [0.039, 0.39, 3.7, 30]}, "c": {"300 K": [0.033, 0.32, 3.3, 38], "600 K": [0.033, 0.33, 3.5, 37], "900 K": [0.035, 0.35, 3.6, 36]}}, "fermi_level_below_the_valence_band_top_eV": {"300 K": [-0.05, 0.02, 0.15, 0.48], "600 K": [-0.16, -0.04, 0.13, 0.47], "900 K": [-0.3, -0.12, 0.09, 0.46]}, "conductivity_mass_in_electron_masses": {"300 K": [0.4, 0.42, 0.57, 0.71], "600 K": [0.49, 0.5, 0.59, 0.72], "900 K": [0.56, 0.57, 0.61, 0.74]}, "seebeck_mass_in_electron_masses": {"300 K": [0.4, 0.41, 0.55, 0.88], "600 K": [0.49, 0.5, 0.62, 0.87], "900 K": [0.6, 0.6, 0.68, 0.85]}, "highest_power_factor_over_relaxation_time_1e10_W_per_m_K2_s": {"300 K": 3.6, "600 K": 13, "900 K": 24}, "doping_at_that_power_factor_per_cm3": {"300 K": 3e+20, "600 K": 4e+20, "900 K": 5e+20}, "seebeck_coefficient_at_that_power_factor_microvolt_per_K": {"300 K": 50, "600 K": 86, "900 K": 112}, "with_a_coefficient_of_at_least_100_microvolt_per_K": {"highest_power_factor_over_relaxation_time_1e10_W_per_m_K2_s": {"300 K": 2.6, "600 K": 12}, "doping_at_that_power_factor_per_cm3": {"300 K": 3e+19, "600 K": 3e+20}, "seebeck_coefficient_at_that_power_factor_microvolt_per_K": {"300 K": 127, "600 K": 101}}, "gap_of_these_bands_eV": 2.31}, "ground_state": {"method": "r²SCAN+rVV10", "program": "dft", "energy_above_hull_meV_per_atom": 24, "magnetic_order": "none"}, "notes_on_the_results": {"notes": ["The bands are r²SCAN's, corrected by a fit to HSE06's own levels at 44 k-points. Near the edges the fit misses a point that is left out of it by about 3 meV, on average.", "The bands have a gap of 2.31 eV, against a gap of 1.91 eV in r²SCAN with spin–orbit coupling.", "Within 0.3 eV of their top, the valence bands have maxima at Γ (one valley) and at Γ (one valley, 0.18 eV lower).", "The highest power factor is sought among the dopings of 10¹⁷ to 10²¹ per cm³ that give the coefficient the carriers' own sign, and leave the Fermi level within 0.5 eV of the gap. At 300 and 600 K its coefficient is under 100 μV/K in size, so the carriers' own conduction of heat would leave a poor thermoelectric."]}, "run_times": {"this_property": ["r²SCAN single point, 2 runs (8 atoms): 4 s (54 k-points) and 10 s (180 k-points) on 4 vCPUs (AMD EPYC).", "r²SCAN single point with band energies, 4 runs (8 atoms, 54 k-points): from 6 s (bands at 7 k-points) to 14 s (bands at 78 k-points) on 4 vCPUs (AMD EPYC), summing to 34 s.", "r²SCAN+SOC single point with band energies, 7 runs (8 atoms, 54 k-points): from 10 s (bands at 11 k-points) to 37 s (bands at 150 k-points) on 16 vCPUs (AMD EPYC), summing to 3.0 min.", "r²SCAN+SOC single point with band energies, 2 runs (8 atoms, 54 k-points): 26 s (bands at 10 k-points) and 28 s (bands at 6 k-points) on 4 vCPUs (AMD EPYC).", "Gaussian-process model of a hybrid's correction to the bands, 3 runs: 3 to 5 s each on 4 vCPUs (AMD EPYC), summing to 12 s.", "HSE06+SOC single point with band energies, 2 runs (8 atoms, 24 k-points, light settings): 2.2 min (bands at 19 k-points) and 2.6 min (bands at 15 k-points) on 16 vCPUs (AMD EPYC).", "BoltzTraP2, band interpolation and Boltzmann transport (8 atoms, 16 bands, 559 irreducible k-points): 26 s on 4 vCPUs (AMD EPYC).", "BoltzTraP2, band interpolation and search for valleys (8 atoms, 16 bands, 559 irreducible k-points): 21 s on 4 vCPUs (AMD EPYC).", "Together these used 2.3 vCPU-hours."]}}